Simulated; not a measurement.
{"title": "Diffusion of Hf through NbC, by Nb vacancies", "series": ["Guests in NbC, on the Nb site", "Hf in conducting carbides, on a metal's site"], "method": "Plane-wave PAW DFT in our DFT code, in a neutral periodic cell of the ideal crystal, of fixed size, at 0 K, with no zero-point energy or spin–orbit coupling. The learned potential PET-OMat-S 1.0 proposed starting structures, and gives none of the values. r²SCAN relaxed them with quicker settings: a 2×2×2 k-mesh, a smearing of 0.2 eV, coarser grids, larger cores for a host's late metals, and plane waves that fade out around 390 eV. r²SCAN's energies are single points at those structures, on a 5×5×5 mesh (interpolated from a coarser one) with that cutoff at 390 eV and a search for lower electronic and magnetic states, and are extrapolated from a smearing of 0.1 eV to none. PBEsol, RPBE and optB86b-vdW gave single points on the coarse mesh, with spin only where r²SCAN has moments and with those structures stretched to each one's own lattice, and take r²SCAN's correction for the mesh.", "search": "The potential found 48 forms and tried 189 paths between them. r²SCAN then made 24 relaxations, screened the saddles that could matter by single points, and made 4 climbing-image elastic bands, from bent starts. No saddle's vibrations were calculated. The search allows one vacancy, within 5.8 Å of the guest, and at most one host atom on a wrong site, so it leaves out clusters of vacancies. This is diffusion through the perfect lattice, while in a real film grain boundaries are often much faster.", "definitions": "The migration barrier is the highest saddle of the lowest path found on which the guest can travel without end, over the defect's lowest form. The pair has to travel as a whole, so the vacancy must also get round the guest, or leave it and come back. A binding energy is positive where the two attract. The activation energies are the highest saddle over the lone guest on its site, with and without the cost of making the vacancy, and hold at low temperature while few guests are paired. But where a vacancy costs less than the binding energy, most guests on these sites are paired in equilibrium, so the one with equilibrium vacancies counts from the pair, and equals the migration barrier. Clusters aren't allowed for. A guest that prefers another sort of site has to pay that difference too. A removed host atom goes to a reservoir at either of two limits. Each is where the host meets that pure element (body-centred cubic Nb; diamond) or, if that comes first, where the other element's vacancies cost nothing. Each method has its own limits, which are named as in r²SCAN. These are outer bounds, which ignore antisites, the host's other compounds and any that the guest would form. A relaxation volume is by how much the defect would swell a free crystal, and directions are on the conventional cell's three axes.", "known_errors": "Against measurements, the main method's activation energies with equilibrium vacancies, taken at a pure element's chemical potential or midway between the two and not at these records' narrower limits, were 51% off on average (2.25 eV, and at worst 101% too high, for Mo in MoSi₂) for 10 cases in TiC, ZrC, NbC, NiAl, MoSi₂, TiSi₂, CoSi₂ and TiN, and 9 were too high. That misses our mark for the values. The other functionals erred alike. The cell's size and the search's limits explain a part. The rest, which wasn't tested, is probably that real samples are off stoichiometry, and diffuse by clusters of defects or along boundaries. So diffusion in a real film may be many decades faster. The barrier wasn't checked apart from the other terms. In tests, a final mesh 1.6 times as dense moved 9 barriers by 0.01 eV on average (0.4% of their size, and 0.03 eV at most), and 21 vacancies' formation energies by 0.03 eV on average (1.4% of their size, and 0.13 eV at most). Cells of twice the size moved 14 barriers by 0.09 eV on average (3.0% of their size, and 0.39 eV at most), and 12 vacancies' formation energies by 0.07 eV on average (2.3% of their size, and 0.29 eV at most). VASP in our DFT code's place moved 7 barriers by 0.01 eV on average (0.3% of their size, and 0.02 eV at most), and 4 vacancies' formation energies by 0.01 eV on average (0.3% of their size, and 0.02 eV at most). The search can miss a lower path or form. Of 53 routes that a test searched again, twice as hard and with other potentials, 4 ended with a saddle or a resting form over 0.1 eV lower, and 2 with one that much higher, by up to 23% of the barrier. Binding energies are less sure in proportion. The denser mesh moved 7 of them by 0.03 eV on average (9% of their size, and 0.06 eV at most), and the larger cells moved 10 by 0.04 eV (10%, and 0.14 eV at most).", "host": {"name": "NbC", "structure": "rock salt", "space_group": "Fm-3m (225)", "r²SCAN lattice constants, Å": [4.482, 4.482, 4.482], "r²SCAN bulk modulus, GPa": 311, "supercell": "128 sites, at least 12.68 Å from their images", "formation energy, eV per atom": {"r²SCAN": -0.69, "PBEsol": -0.63, "RPBE": -0.61, "optB86b-vdW": -0.65}, "r²SCAN mean Bader charges, e": {"Nb": 1.85, "C": -1.85}, "r²SCAN chemical potentials, in eV from the pure elements'": {"Nb-rich (where C vacancies cost nothing)": {"Nb": -1.32, "C": -0.06}, "C-rich": {"Nb": -1.38, "C": 0.0}}}, "values": {"migration barrier, eV": {"r²SCAN": 5.18, "PBEsol": 5.4, "RPBE": 5.01, "optB86b-vdW": 5.27}, "vacancy's formation energy, eV": {"against pure Nb": {"r²SCAN": 4.43, "PBEsol": 4.94, "RPBE": 4.22, "optB86b-vdW": 4.68}, "Nb-rich (where C vacancies cost nothing)": {"r²SCAN": 3.11, "optB86b-vdW": 3.5}, "C-rich": {"r²SCAN": 3.04, "optB86b-vdW": 3.38}}, "activation energy with equilibrium vacancies, eV": {"Nb-rich (where C vacancies cost nothing)": {"r²SCAN": 8.31, "optB86b-vdW": 8.8}, "C-rich": {"r²SCAN": 8.25, "optB86b-vdW": 8.68}}, "binding energy of the lowest pair, eV": {"r²SCAN": -0.03, "PBEsol": -0.04, "RPBE": -0.03, "optB86b-vdW": -0.04}, "activation energy at a fixed concentration of vacancies, eV": {"r²SCAN": 5.21, "PBEsol": 5.44, "RPBE": 5.04, "optB86b-vdW": 5.3}, "r²SCAN binding energy of a pair 5.49 Å apart, eV": -0.03, "the path's highest hop that moves the guest": {"in which": "the guest moves 3.07 Å", "its top over the lowest pair, eV": {"r²SCAN": 5.18, "PBEsol": 5.4, "RPBE": 5.01, "optB86b-vdW": 5.27}}, "directions": "That barrier is for travel in all three dimensions.", "agreement": "r²SCAN, PBEsol, RPBE and optB86b-vdW put the migration barrier from 5.01 to 5.40 eV, a spread of 8% of r²SCAN's value."}, "rates": {"about": "Each is log₁₀ of a rate in s⁻¹, as ν exp(−E/kT) with that functional's energy. ν is 3.8 THz, the frequency in a sine-shaped well of the limiting hop's r²SCAN height, length and mass. That leaves out the entropy and the number of equivalent hops, which can add two or more decades, and an error of 0.1 eV is 0.75 decades at 400 °C.", "one pair's passages over the highest saddle": {"100 °C": {"r²SCAN": -57.4, "PBEsol": -60.4, "RPBE": -55.1, "optB86b-vdW": -58.5}, "400 °C": {"r²SCAN": -26.2, "PBEsol": -27.9, "RPBE": -24.9, "optB86b-vdW": -26.8}, "800 °C": {"r²SCAN": -11.8, "PBEsol": -12.8, "RPBE": -10.9, "optB86b-vdW": -12.2}}}, "the lowest form, in r²SCAN": {"form": "The guest is on a site of Nb, 0.01 Å from its centre. Empty site: Nb (5.5 Å from the guest).", "guest's nearest atoms' distances, Å": {"C": [2.26, 2.26, 2.26, 2.26, 2.27, 2.27]}, "guest's Bader charge, e": 2.04, "guest's Bader volume, Å³": 10.5, "guest's moment, μB": 0.0, "relaxation volume, Å³": -0.9, "atoms around the guest (x y z from it, Å)": "C 0.00 0.00 2.26; C 0.00 2.26 0.00; C 2.26 0.00 0.00; C -0.01 -0.01 -2.26; C -2.27 0.00 -0.01; C 0.00 -2.27 -0.01; Nb -2.24 -0.01 2.26; Nb -0.01 -2.24 2.26; Nb 0.01 2.24 -2.26; Nb -2.26 2.25 -0.02; Nb 2.24 0.01 -2.26; Nb -2.25 -2.25 0.01; Nb 2.25 -2.26 -0.02; Nb 2.25 2.25 -0.05; Nb -0.01 -2.25 -2.27; Nb -2.25 -0.01 -2.27; Nb 0.05 2.23 2.29; Nb 2.23 0.05 2.29"}, "the highest saddle, in r²SCAN": {"on a hop in which": "the guest moves 3.07 Å", "guest's nearest atoms' distances, Å": {"C": [2.01, 2.01, 2.46, 2.46]}, "guest's Bader charge, e": 1.99, "guest's Bader volume, Å³": 12.1, "guest's moment, μB": 0.0, "relaxation volume, Å³": 5.6, "atoms around the guest (x y z from it, Å)": "C 0.21 -1.42 1.41; C 0.21 1.41 -1.42; C -1.97 1.04 1.04; C -1.97 -1.05 -1.05; C 2.34 1.07 1.07; Nb -2.18 1.23 -1.24; Nb -2.18 -1.24 1.23; C 2.34 -1.08 -1.08; Nb 2.48 1.14 -1.15; Nb 2.48 -1.15 1.14"}, "path": {"about": "Energies here are r²SCAN's with the quicker settings, over form A, which is the lowest with the final ones. These hops can be repeated without end, and each round advances the guest by 1.58 Å along [1 -1 0] on average.", "forms": {"A": {"energy, eV": 0.0, "form": "The guest is on a site of Nb, 0.01 Å from its centre. Empty site: Nb (5.5 Å from the guest)."}, "B": {"energy, eV": 0.12, "form": "The guest is on a site of Nb, 0.05 Å from its centre. Empty site: Nb (3.1 Å from the guest)."}}, "hops": [{"from": "A", "to": "B", "in which": "an atom of Nb moves 3.02 Å", "top, eV": 4.81}, {"from": "B", "to": "B", "in which": "the guest moves 3.07 Å", "top, eV": 5.07}, {"from": "B", "to": "A", "in which": "an atom of Nb moves 3.02 Å", "top, eV": 4.81}]}, "notes_on_the_results": {"doubts": ["In PBEsol and RPBE, unlike r²SCAN, this ideal crystal would gain by forming vacancies or its elements at any chemical potentials, so they have no values at the limits. In PBEsol that may come only from a slight distortion of the perfect supercell."]}, "run_times": ["r²SCAN relaxation of the perfect supercell, in our DFT code (128 atoms): 99 s on 16 vCPUs (AMD EPYC).", "r²SCAN single points at the full cutoff, on the fine mesh with a search for lower electronic states, and on the coarse mesh, in our DFT code, 2 runs (127 to 128 atoms): 658 to 736 s each on 16 vCPUs (AMD EPYC).", "single points in PBEsol, RPBE, optB86b-vdW, in our DFT code, 2 runs (127 to 128 atoms): 96 s each on 8 vCPUs (AMD EPYC).", "relaxations of a reference crystal or molecule in each functional, in our DFT code, 8 runs (1 to 8 atoms): 4 to 14 s each on 8 vCPUs (AMD EPYC).", "a search for forms and paths with the learned potential PET-OMat-S 1.0, which only proposes structures (127 atoms): 2,164 s on 8 vCPUs (Intel Xeon).", "a stretch of the search for the lowest path, which is many r²SCAN relaxations and elastic bands, in our DFT code (127 atoms): 251 s on one H100.", "r²SCAN single points at the full cutoff, on the fine mesh with a search for lower electronic states, and on the coarse mesh, in our DFT code, 5 runs (127 to 128 atoms): 26 to 32 s each on one H100.", "single points in PBEsol, RPBE, optB86b-vdW, in our DFT code, 2 runs (127 to 128 atoms): 25 to 26 s each on one H100.", "a search for single sites' forms with the learned potential PET-OMat-S 1.0, which only proposes structures, 2 runs (127 to 128 atoms): 45 to 439 s each on 4 vCPUs (AMD EPYC, Intel Xeon).", "r²SCAN relaxations of one site, in our DFT code, 2 runs (127 to 128 atoms): 215 to 807 s each on 8 vCPUs (AMD EPYC, AMD EPYC 9755)."]}